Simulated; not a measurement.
{"formula": "Ca4Nb2O9", "space_group": "P2_1/c", "property": "surface energy and band edges", "of": {"face": "(0 0 1)", "terminations": ["half a plane of Ca, with O at 0.73 Å beneath it as cut", "half a plane of Ca, with O at 0.73 Å beneath it as cut"]}, "method": {"name": "r²SCAN on a slab, with HSE06 for the band edges that are marked so", "program": "dft", "known_error": "In our tests on ten faces, ionisation energies were on average 0.4 eV off in HSE06 and 0.8 in r²SCAN, and up to 1.1 and 1.7 too low (MgO), and seven faces' affinities 0.3 and 0.4 eV off on average, and up to 0.9 and 1.2; the surface energy is untested."}, "notes": ["The band edges are the crystal's own, and leave out the face's states in the gap, which either side may hold.", "The cut leaves half of one plane on each side, and a face that ends in a whole plane can have very different values.", "The cut breaks 22.1 Ca–O (2.26 to 2.90 Å) bonds per nm², for the two new faces together.", "The slab's two sides end in the same planes, but their atoms may lie differently, so its energy and stress are their means, and any pair of numbers has one for each.", "The slab is bare and stoichiometric. A learned potential (PET-OMat) chose its cut and starting positions, from which r²SCAN relaxed it, with its middle held. A reconstruction may have been missed.", "The remaining notes are on the crystal's structure and ground state.", "In a wide-gap oxide of Ti, V, Nb, Ta, Mo or W, the gap in r²SCAN is typically 0 to 15% below the measured edge of absorption, by our tests."], "caution": "Some of these results are doubtful; see the notes after them.", "structure": {"cell": {"a": 9.82, "b": 5.522, "c": 17.049, "beta": 123.98}, "sites": [["Ca", "2a", 0, 0, 0], ["Ca", "2d", 0.5, 0, 0.5], ["Ca", "4e", 0.0449, 0.0204, 0.3917], ["Ca", "4e", 0.2865, 0.5022, 0.7705], ["Ca", "4e", 0.3776, 0.0165, 0.0738], ["Nb", "4e", 0.1768, 0.5103, 0.3371], ["Nb", "4e", 0.3301, 0.5082, 0.1621], ["O", "4e", 0.0474, 0.7005, 0.7502], ["O", "4e", 0.1244, 0.616, 0.4246], ["O", "4e", 0.1714, 0.1699, 0.5515], ["O", "4e", 0.1995, 0.7019, 0.6291], ["O", "4e", 0.2232, 0.0926, 0.7342], ["O", "4e", 0.2636, 0.2096, 0.4026], ["O", "4e", 0.3798, 0.6778, 0.3989], ["O", "4e", 0.4435, 0.6183, 0.1066], ["O", "4e", 0.479, 0.2133, 0.2175]], "relaxed_in": "r²SCAN", "starting_structure": "a calculated one from the Materials Project", "slab": {"atoms": 120, "thickness_A": 28.3, "surface_cell": {"a": 5.52, "b": 9.82, "gamma": 90.0}}}, "values": {"mean_surface_energy_J_per_m2": 1.21, "ionisation_energy_eV": [4.33, 3.9], "electron_affinity_eV": [0.43, 0.0], "ionisation_energy_hse06_eV": [5.03, 4.58], "electron_affinity_hse06_eV": [0.08, -0.37], "empty_surface_states_below_conduction_bottom_eV": 0.74, "mean_tensile_surface_stress_averaged_over_directions_N_per_m": -0.2, "outer_atoms_move_out_from_slab_middle_A": [{"Ca": -0.27}, {"Ca": -0.13}]}, "ground_state": {"method": "r²SCAN", "program": "dft", "energy_above_hull_meV_per_atom": 0, "magnetic_order": "none"}, "notes_on_the_results": {"notes": ["The lowest of the face's empty states lies only 0.74 eV under the lower of the two vacuum levels. If it's on that side, it may reach well outside the face.", "Another cut of this face gives 1.39 J/m²."]}, "run_times": {"this_property": ["The learned potential PET-OMat, first guess at the structure, which DFT may not use (60 atoms): 8 s on 4 vCPUs (Intel Xeon).", "The learned potential PET-OMat, screening and relaxations of candidate slabs, 4 runs: from 2.9 min (at most 128 atoms, 1 face) to 21 min (at most 200 atoms, 5 faces) on 16 vCPUs (AMD EPYC), summing to 48 min.", "r²SCAN relaxation in a fixed cell (120 atoms, 3 k-points, cell with vacuum, 9 steps): 6 s on one H100 GPU.", "r²SCAN relaxation in a fixed cell, 7 runs (cell with vacuum): from 37 s (60 atoms, 6 k-points, 8 steps) to 3.9 min (180 atoms, 6 k-points, 7 steps) on 16 vCPUs (AMD EPYC), summing to 14 min.", "r²SCAN single point, 15 runs: from 21 s (60 atoms, 24 k-points) to 3.8 min (180 atoms, 8 k-points, cell with vacuum) on 16 vCPUs (AMD EPYC), summing to 18 min.", "r²SCAN single point (60 atoms, 20 k-points): 88 s on 4 vCPUs (Intel Xeon Platinum 8375C).", "r²SCAN single point with band energies, 6 runs: from 11 s (60 atoms, 8 k-points, bands at 1 k-point) to 8.4 min (180 atoms, 8 k-points, bands at 18 k-points, cell with vacuum) on 16 vCPUs (AMD EPYC), summing to 24 min.", "HSE06 single point with band energies (60 atoms, 8 k-points, bands at 4 k-points): 65 s on 32 vCPUs (Intel Xeon).", "HSE06 single point, 2 runs (120 atoms, 3 k-points, cell with vacuum): 71 min to 1.8 h each on 32 vCPUs.", "HSE06 single point, 2 runs (60 atoms, 6 k-points, cell with vacuum): 19 to 31 min each on 16 vCPUs (AMD EPYC).", "Together these used 136 vCPU-hours and 6 s of an H100.", "These runs were for 4 cuts of its faces together."]}}